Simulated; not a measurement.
{"material": "amorphous Al₀.₆P₀.₄O₁.₉ on GaN", "family": "amorphous insulators on GaN and silicon carbide", "design": {"channel": "GaN", "host": "Al", "guest": "P", "share": 0.4, "nitrogen": 0}, "what": "one periodic stack of amorphous Al₀.₆P₀.₄O₁.₉ and GaN(0001), with two interfaces", "formula": "Al25Ga120H18N120O89P17", "method": "Quenched from the melt with the learned potential PET-MAD, and partly relaxed in r²SCAN with the channel's inner planes held. The barriers use this stack's line-up, HSE06 edges for the channel, and dielectric-dependent PBE0 edges for the vibrating glass. The channel is two mirrored halves, whose backs are capped with hydrogen and face each other across a gap.", "check_against_measurements": {"summary": "Barriers for holes were compared with 18 photoemission values from three groups, mostly of simple oxides on GaN. A change of insulator within one group's values was 0.63 eV off, against 1.03 eV for predicting no change, but among the metal oxides alone it was hardly better than predicting no change. Barriers for electrons failed the same check (1.6 eV off, no better than no change), and oxynitrides, the interface's own dipole and the other properties are unchecked.", "properties": {"barrier for holes": {"bar": "missed, with an error in a change of 0.63 eV, where 0.5 was allowed and predicting no change gives 1.03", "least_change_taken_as_resolved": "0.65 eV"}}, "failed": {"barrier for electrons": "an error in a change of 1.63 eV, against a bar of 0.50 and 1.60 for predicting no change"}}, "known_limit": "Against 12 measured cases on GaN and SiC, ten of this method's conduction edges were within about 0.8 eV, as often high as low. MgO's was about 3 eV too low, and that of an oxide of Al and Ti 1.5 eV too high. So a change in the barrier for electrons between insulators was no better than predicting none.", "caveats": ["By our own rule, a cell is partly crystallised if its cations' strongest Bragg peak is over half a perfect crystal's. Glassy ones have 0.15 to 0.4 of it, and some lie between.", "The hybrid's gaps of these glasses can miss those of real films by about 2 eV either way. Silica's is 9.9 eV against a measured 8.9 (Afanas'ev and Stesmans, 2000), and MgO's barriers on GaN are 2.3 eV for holes and 0.1 for electrons, against a measured 1.2 and 2.8 (Supardan and colleagues, 2019)."], "against_photoemission": "This very pair wasn't compared. In the check's Al₂O₃ on GaN, the insulator's conduction edge over the channel's valence edge is 0.13 eV above the median of 3 series of measurements (whose values span 0.8 eV), and the barrier for holes is within 0.1 eV of the median of 2 series of measurements (whose values span 0.8 eV). In the check's Al₀.₆₄Ti₀.₃₆O₁.₆₈ on GaN, the insulator's conduction edge over the channel's valence edge is 1.55 eV above one group's measured value, and the barrier for holes is 0.66 eV above one group's measured value. This design may miss by another amount.", "quench_ps": 13.8, "partly_crystallised": false, "strongest_bragg_peak_of_the_cations": 0.239, "barriers_ev": {"electrons": 3.364, "holes": 2.087}, "r2scan_gap_at_one_k_point_ev": 2.054, "largest_force_left_ev_angstrom": 0.04, "structure_from_learned_potential": {"lattice_angstrom": [[9.567, 5.524, 0.0], [-9.567, 5.524, 0.0], [0.0, 0.0, 47.873]], "sites_fractional": [["Ga", 0.9954, 0.4965, 0.5868], ["Ga", 0.1582, 0.8264, 0.586], ["Ga", 0.0023, 0.0079, 0.5862], ["Ga", 0.1735, 0.3416, 0.5845], ["Ga", 0.3327, 0.6683, 0.5829], ["Ga", 0.3264, 0.1654, 0.5837], ["Ga", 0.5046, 0.5086, 0.5857], ["Ga", 0.6746, 0.8374, 0.5885], ["Ga", 0.4938, 0.9962, 0.5852], ["Ga", 0.6601, 0.328, 0.5856], ["Ga", 0.834, 0.6688, 0.5859], ["Ga", 0.8319, 0.1671, 0.587], ["N", 0.1611, 0.6615, 0.5716], ["N", 0.3267, 0.9959, 0.5719], ["N", 0.1658, 0.1718, 0.5711], ["N", 0.3387, 0.5056, 0.571], ["N", 0.5054, 0.8357, 0.5733], ["N", 0.4978, 0.3362, 0.5732], ["N", 0.671, 0.6717, 0.5722], ["N", 0.8343, 0.004, 0.5729], ["N", 0.6637, 0.1629, 0.5725], ["N", 0.8282, 0.4976, 0.573], ["N", 0.9988, 0.838, 0.5732], ["N", 0.0003, 0.3332, 0.5734], ["Ga", 0.1653, 0.6657, 0.5314], ["Ga", 0.3323, 0.9989, 0.5315], ["Ga", 0.1661, 0.167, 0.5311], ["Ga", 0.3343, 0.5004, 0.5309], ["Ga", 0.5022, 0.8342, 0.5321], ["Ga", 0.5002, 0.3344, 0.5319], ["Ga", 0.6675, 0.6679, 0.5319], ["Ga", 0.8332, 0.0004, 0.5323], ["Ga", 0.6667, 0.166, 0.5318], ["Ga", 0.8328, 0.4998, 0.5321], ["Ga", 1.0, 0.8343, 0.5321], ["Ga", 0.9998, 0.3333, 0.5322], ["N", 0.0, 0.5, 0.5185], ["N", 0.1667, 0.8333, 0.5185], ["N", 0.0, 0.0, 0.5185], ["N", 0.1667, 0.3333, 0.5185], ["N", 0.3333, 0.6667, 0.5185], ["N", 0.3333, 0.1667, 0.5185], ["N", 0.5, 0.5, 0.5185], ["N", 0.6667, 0.8333, 0.5185], ["N", 0.5, 0.0, 0.5185], ["N", 0.6667, 0.3333, 0.5185], ["N", 0.8333, 0.6667, 0.5185], ["N", 0.8333, 0.1667, 0.5185], ["Ga", 0.0, 0.5, 0.4776], ["Ga", 0.1667, 0.8333, 0.4776], ["Ga", 0.0, 0.0, 0.4776], ["Ga", 0.1667, 0.3333, 0.4776], ["Ga", 0.3333, 0.6667, 0.4776], ["Ga", 0.3333, 0.1667, 0.4776], ["Ga", 0.5, 0.5, 0.4776], ["Ga", 0.6667, 0.8333, 0.4776], ["Ga", 0.5, 0.0, 0.4776], ["Ga", 0.6667, 0.3333, 0.4776], ["Ga", 0.8333, 0.6667, 0.4776], ["Ga", 0.8333, 0.1667, 0.4776], ["N", 0.1667, 0.6667, 0.4642], ["N", 0.3333, 1.0, 0.4642], ["N", 0.1667, 0.1667, 0.4642], ["N", 0.3333, 0.5, 0.4642], ["N", 0.5, 0.8333, 0.4642], ["N", 0.5, 0.3333, 0.4642], ["N", 0.6667, 0.6667, 0.4642], ["N", 0.8333, 1.0, 0.4642], ["N", 0.6667, 0.1667, 0.4642], ["N", 0.8333, 0.5, 0.4642], ["N", 0.0, 0.8333, 0.4642], ["N", 1.0, 0.3333, 0.4642], ["Ga", 0.1667, 0.6667, 0.4233], ["Ga", 0.3333, 1.0, 0.4233], ["Ga", 0.1667, 0.1667, 0.4233], ["Ga", 0.3333, 0.5, 0.4233], ["Ga", 0.5, 0.8333, 0.4233], ["Ga", 0.5, 0.3333, 0.4233], ["Ga", 0.6667, 0.6667, 0.4233], ["Ga", 0.8333, 1.0, 0.4233], ["Ga", 0.6667, 0.1667, 0.4233], ["Ga", 0.8333, 0.5, 0.4233], ["Ga", 0.0, 0.8333, 0.4233], ["Ga", 1.0, 0.3333, 0.4233], ["N", 0.0, 0.5, 0.41], ["N", 0.1667, 0.8333, 0.41], ["N", 0.0, 0.0, 0.41], ["N", 0.1667, 0.3333, 0.41], ["N", 0.3333, 0.6667, 0.41], ["N", 0.3333, 0.1667, 0.41], ["N", 0.5, 0.5, 0.41], ["N", 0.6667, 0.8333, 0.41], ["N", 0.5, 0.0, 0.41], ["N", 0.6667, 0.3333, 0.41], ["N", 0.8333, 0.6667, 0.41], ["N", 0.8333, 0.1667, 0.41], ["Ga", 0.0, 0.5, 0.3691], ["Ga", 0.1667, 0.8333, 0.3691], ["Ga", 0.0, 0.0, 0.3691], ["Ga", 0.1667, 0.3333, 0.3691], ["Ga", 0.3333, 0.6667, 0.3691], ["Ga", 0.3333, 0.1667, 0.3691], ["Ga", 0.5, 0.5, 0.3691], ["Ga", 0.6667, 0.8333, 0.3691], ["Ga", 0.5, 0.0, 0.3691], ["Ga", 0.6667, 0.3333, 0.3691], ["Ga", 0.8333, 0.6667, 0.3691], ["Ga", 0.8333, 0.1667, 0.3691], ["N", 0.1667, 0.6667, 0.3557], ["N", 0.3333, 1.0, 0.3557], ["N", 0.1667, 0.1667, 0.3557], ["N", 0.3333, 0.5, 0.3557], ["N", 0.5, 0.8333, 0.3557], ["N", 0.5, 0.3333, 0.3557], ["N", 0.6667, 0.6667, 0.3557], ["N", 0.8333, 1.0, 0.3557], ["N", 0.6667, 0.1667, 0.3557], ["N", 0.8333, 0.5, 0.3557], ["N", 0.0, 0.8333, 0.3557], ["N", 1.0, 0.3333, 0.3557], ["H", 0.3333, 1.0, 0.3344], ["H", 0.1667, 0.1667, 0.3344], ["H", 0.3333, 0.5, 0.3344], ["H", 0.5, 0.8333, 0.3344], ["H", 0.6667, 0.6667, 0.3344], ["H", 0.6667, 0.1667, 0.3344], ["H", 0.8333, 0.5, 0.3344], ["H", 0.0, 0.8333, 0.3344], ["H", 1.0, 0.3333, 0.3344], ["Ga", 0.9866, 0.4853, 0.9993], ["Ga", 0.1703, 0.8352, 0.0001], ["Ga", 0.0056, 0.0016, 0.0033], ["Ga", 0.166, 0.3278, 0.9984], ["Ga", 0.3323, 0.6608, 0.0031], ["Ga", 0.3384, 0.1698, 0.9981], ["Ga", 0.4982, 0.5031, 0.9993], ["Ga", 0.6634, 0.8459, 0.9998], ["Ga", 0.5165, 0.9959, 0.9997], ["Ga", 0.6704, 0.3408, 0.9975], ["Ga", 0.8386, 0.6684, 0.9984], ["Ga", 0.8332, 0.1721, 0.0007], ["N", 0.1604, 0.6597, 0.0109], ["N", 0.3447, 0.0028, 0.0108], ["N", 0.1745, 0.1673, 0.0139], ["N", 0.3305, 0.493, 0.0141], ["N", 0.4936, 0.8281, 0.0165], ["N", 0.4991, 0.3375, 0.0126], ["N", 0.6679, 0.6738, 0.0098], ["N", 0.8381, 0.0047, 0.0133], ["N", 0.6681, 0.1726, 0.0127], ["N", 0.8309, 0.5016, 0.0142], ["N", 0.0037, 0.8335, 0.0143], ["N", 0.0034, 0.3294, 0.0143], ["Ga", 0.1649, 0.6651, 0.0536], ["Ga", 0.3356, 0.0013, 0.0532], ["Ga", 0.1689, 0.1681, 0.0543], ["Ga", 0.3329, 0.4979, 0.0544], ["Ga", 0.4995, 0.8333, 0.0558], ["Ga", 0.4998, 0.3337, 0.0535], ["Ga", 0.6671, 0.6676, 0.053], ["Ga", 0.834, 0.001, 0.0544], ["Ga", 0.667, 0.1683, 0.0539], ["Ga", 0.8326, 0.4998, 0.054], ["Ga", 1.0, 0.8325, 0.0546], ["Ga", 0.001, 0.3328, 0.0544], ["N", 0.0, 0.5, 0.0676], ["N", 0.1667, 0.8333, 0.0676], ["N", 0.0, 0.0, 0.0676], ["N", 0.1667, 0.3333, 0.0676], ["N", 0.3333, 0.6667, 0.0676], ["N", 0.3333, 0.1667, 0.0676], ["N", 0.5, 0.5, 0.0676], ["N", 0.6667, 0.8333, 0.0676], ["N", 0.5, 0.0, 0.0676], ["N", 0.6667, 0.3333, 0.0676], ["N", 0.8333, 0.6667, 0.0676], ["N", 0.8333, 0.1667, 0.0676], ["Ga", 0.0, 0.5, 0.1085], ["Ga", 0.1667, 0.8333, 0.1085], ["Ga", 0.0, 0.0, 0.1085], ["Ga", 0.1667, 0.3333, 0.1085], ["Ga", 0.3333, 0.6667, 0.1085], ["Ga", 0.3333, 0.1667, 0.1085], ["Ga", 0.5, 0.5, 0.1085], ["Ga", 0.6667, 0.8333, 0.1085], ["Ga", 0.5, 0.0, 0.1085], ["Ga", 0.6667, 0.3333, 0.1085], ["Ga", 0.8333, 0.6667, 0.1085], ["Ga", 0.8333, 0.1667, 0.1085], ["N", 0.1667, 0.6667, 0.1219], ["N", 0.3333, 1.0, 0.1219], ["N", 0.1667, 0.1667, 0.1219], ["N", 0.3333, 0.5, 0.1219], ["N", 0.5, 0.8333, 0.1219], ["N", 0.5, 0.3333, 0.1219], ["N", 0.6667, 0.6667, 0.1219], ["N", 0.8333, 1.0, 0.1219], ["N", 0.6667, 0.1667, 0.1219], ["N", 0.8333, 0.5, 0.1219], ["N", 0.0, 0.8333, 0.1219], ["N", 1.0, 0.3333, 0.1219], ["Ga", 0.1667, 0.6667, 0.1628], ["Ga", 0.3333, 1.0, 0.1628], ["Ga", 0.1667, 0.1667, 0.1628], ["Ga", 0.3333, 0.5, 0.1628], ["Ga", 0.5, 0.8333, 0.1628], ["Ga", 0.5, 0.3333, 0.1628], ["Ga", 0.6667, 0.6667, 0.1628], ["Ga", 0.8333, 1.0, 0.1628], ["Ga", 0.6667, 0.1667, 0.1628], ["Ga", 0.8333, 0.5, 0.1628], ["Ga", 0.0, 0.8333, 0.1628], ["Ga", 1.0, 0.3333, 0.1628], ["N", 0.0, 0.5, 0.1761], ["N", 0.1667, 0.8333, 0.1761], ["N", 0.0, 0.0, 0.1761], ["N", 0.1667, 0.3333, 0.1761], ["N", 0.3333, 0.6667, 0.1761], ["N", 0.3333, 0.1667, 0.1761], ["N", 0.5, 0.5, 0.1761], ["N", 0.6667, 0.8333, 0.1761], ["N", 0.5, 0.0, 0.1761], ["N", 0.6667, 0.3333, 0.1761], ["N", 0.8333, 0.6667, 0.1761], ["N", 0.8333, 0.1667, 0.1761], ["Ga", 0.0, 0.5, 0.217], ["Ga", 0.1667, 0.8333, 0.217], ["Ga", 0.0, 0.0, 0.217], ["Ga", 0.1667, 0.3333, 0.217], ["Ga", 0.3333, 0.6667, 0.217], ["Ga", 0.3333, 0.1667, 0.217], ["Ga", 0.5, 0.5, 0.217], ["Ga", 0.6667, 0.8333, 0.217], ["Ga", 0.5, 0.0, 0.217], ["Ga", 0.6667, 0.3333, 0.217], ["Ga", 0.8333, 0.6667, 0.217], ["Ga", 0.8333, 0.1667, 0.217], ["N", 0.1667, 0.6667, 0.2304], ["N", 0.3333, 1.0, 0.2304], ["N", 0.1667, 0.1667, 0.2304], ["N", 0.3333, 0.5, 0.2304], ["N", 0.5, 0.8333, 0.2304], ["N", 0.5, 0.3333, 0.2304], ["N", 0.6667, 0.6667, 0.2304], ["N", 0.8333, 1.0, 0.2304], ["N", 0.6667, 0.1667, 0.2304], ["N", 0.8333, 0.5, 0.2304], ["N", 0.0, 0.8333, 0.2304], ["N", 1.0, 0.3333, 0.2304], ["H", 0.3333, 1.0, 0.2517], ["H", 0.1667, 0.1667, 0.2517], ["H", 0.3333, 0.5, 0.2517], ["H", 0.5, 0.8333, 0.2517], ["H", 0.6667, 0.6667, 0.2517], ["H", 0.6667, 0.1667, 0.2517], ["H", 0.8333, 0.5, 0.2517], ["H", 0.0, 0.8333, 0.2517], ["H", 1.0, 0.3333, 0.2517], ["Al", 0.2311, 0.0093, 0.9404], ["O", 0.2976, 0.8222, 0.6717], ["P", 0.1704, 0.3597, 0.8688], ["O", 0.8977, 0.3781, 0.9681], ["Al", 0.1419, 0.9724, 0.7211], ["O", 0.8082, 0.8999, 0.9433], ["O", 0.0023, 0.2556, 0.8657], ["O", 0.5252, 0.5666, 0.6234], ["O", 0.6784, 0.3422, 0.7733], ["O", 0.3266, 0.2976, 0.6648], ["O", 0.7166, 0.3628, 0.714], ["Al", 0.0223, 0.7423, 0.9421], ["O", 0.1834, 0.8445, 0.7142], ["Al", 0.453, 0.1354, 0.6357], ["O", 0.0487, 0.0229, 0.9656], ["O", 0.9424, 0.4652, 0.6243], ["O", 0.6671, 0.5486, 0.7958], ["O", 0.2704, 0.7511, 0.8953], ["P", 0.9578, 0.1273, 0.7911], ["O", 0.4566, 0.8898, 0.9313], ["O", 0.1783, 0.8589, 0.9615], ["P", 0.1826, 0.8664, 0.8071], ["O", 0.215, 0.7441, 0.8117], ["O", 0.0351, 0.9004, 0.9244], ["P", 0.3094, 0.6724, 0.8081], ["O", 0.8708, 0.5849, 0.7619], ["Al", 0.7301, 0.0197, 0.7438], ["O", 0.5367, 0.3442, 0.9072], ["O", 0.1861, 0.5033, 0.8719], ["O", 0.9568, 0.9923, 0.7962], ["O", 0.8339, 0.6661, 0.625], ["O", 0.4834, 0.9645, 0.8807], ["O", 0.5447, 0.4645, 0.7504], ["O", 0.2329, 0.3358, 0.8424], ["O", 0.3127, 0.2064, 0.7933], ["O", 0.2559, 0.1299, 0.7037], ["O", 0.4124, 0.4729, 0.7933], ["O", 0.5023, 0.3502, 0.7024], ["O", 0.7051, 0.1405, 0.7247], ["Al", 0.6382, 0.9188, 0.9365], ["O", 0.4329, 0.9722, 0.6235], ["O", 0.4311, 0.1607, 0.7514], ["O", 0.3095, 0.9743, 0.7879], ["O", 0.9619, 0.116, 0.7157], ["P", 0.3815, 0.8962, 0.9049], ["O", 0.9721, 0.0234, 0.8497], ["O", 0.1854, 0.6247, 0.7054], ["O", 0.1729, 0.0341, 0.755], ["O", 0.3126, 0.1544, 0.6221], ["P", 0.4389, 0.61, 0.9427], ["O", 0.0426, 0.8132, 0.7938], ["O", 0.4147, 0.673, 0.969], ["O", 0.6832, 0.619, 0.6746], ["Al", 0.8908, 0.0674, 0.6446], ["O", 0.3411, 0.1753, 0.9562], ["O", 0.933, 0.3396, 0.7043], ["O", 0.7266, 0.2064, 0.6744], ["O", 0.7952, 0.4359, 0.911], ["Al", 0.7884, 0.3103, 0.6424], ["O", 0.7227, 0.0656, 0.9159], ["O", 0.3096, 0.548, 0.9243], ["O", 0.8769, 0.6661, 0.9621], ["O", 0.566, 0.9003, 0.7581], ["P", 0.8792, 0.9647, 0.7047], ["Al", 0.5773, 0.3225, 0.7424], ["Al", 0.6609, 0.0862, 0.885], ["Al", 0.9421, 0.6097, 0.6437], ["O", 0.1664, 0.3233, 0.9613], ["O", 0.2077, 0.5159, 0.8084], ["O", 0.0103, 0.1124, 0.9209], ["Al", 0.7829, 0.5738, 0.8386], ["O", 0.8584, 0.7463, 0.8385], ["O", 0.4384, 0.6769, 0.7288], ["P", 0.3775, 0.2311, 0.6861], ["P", 0.6702, 0.3723, 0.8913], ["O", 0.8245, 0.1693, 0.6264], ["O", 0.0996, 0.2538, 0.7852], ["O", 0.0366, 0.6843, 0.6751], ["O", 0.3459, 0.697, 0.7743], ["O", 0.73, 0.8525, 0.6256], ["O", 0.4704, 0.489, 0.9544], ["O", 0.3301, 0.671, 0.6217], ["Al", 0.1758, 0.5752, 0.9065], ["Al", 0.988, 0.8998, 0.8247], ["O", 0.0363, 0.3934, 0.9171], ["O", 0.9728, 0.9004, 0.7072], ["P", 0.9621, 0.9819, 0.9382], ["Al", 0.694, 0.6871, 0.6416], ["Al", 0.681, 0.471, 0.6857], ["O", 0.6589, 0.2424, 0.8778], ["O", 0.1704, 0.9355, 0.8337], ["Al", 0.2422, 0.3701, 0.8062], ["O", 0.8527, 0.1126, 0.7693], ["O", 0.4374, 0.7374, 0.8244], ["Al", 0.115, 0.2962, 0.9272], ["O", 0.2139, 0.3131, 0.8949], ["O", 0.5791, 0.6908, 0.7706], ["P", 0.4804, 0.7434, 0.7569], ["O", 0.234, 0.3746, 0.6217], ["O", 0.831, 0.4877, 0.8136], ["O", 0.3123, 0.9863, 0.9116], ["O", 0.7924, 0.4574, 0.6614], ["Al", 0.3073, 0.5636, 0.704], ["O", 0.7524, 0.8969, 0.7242], ["O", 0.7613, 0.0585, 0.8594], ["O", 0.5675, 0.7258, 0.9288], ["P", 0.5452, 0.5365, 0.7772], ["Al", 0.1835, 0.2154, 0.6405], ["P", 0.7747, 0.2618, 0.7041], ["Al", 0.056, 0.2779, 0.6983], ["P", 0.7812, 0.4903, 0.7837], ["O", 0.0275, 0.069, 0.6231], ["Al", 0.3627, 0.5404, 0.6382], ["O", 0.9062, 0.1676, 0.8189], ["O", 0.2123, 0.3907, 0.7122], ["O", 0.0537, 0.6169, 0.9273], ["P", 0.3076, 0.1057, 0.7723], ["P", 0.9085, 0.1154, 0.8497], ["O", 0.1321, 0.7646, 0.6229], ["Al", 0.2985, 0.8018, 0.6362], ["O", 0.8294, 0.9566, 0.6745], ["O", 0.6245, 0.2638, 0.6232], ["O", 0.6943, 0.4766, 0.8674], ["O", 0.6436, 0.9687, 0.9732], ["Al", 0.9202, 0.4365, 0.9337], ["O", 0.6286, 0.3463, 0.9618], ["O", 0.4413, 0.1514, 0.6713], ["O", 0.3783, 0.5903, 0.6715], ["Al", 0.4946, 0.3368, 0.9431], ["O", 0.0456, 0.2123, 0.6633], ["P", 0.1729, 0.7412, 0.6919]]}, "structure_after_r2scan": {"lattice_angstrom": [[9.567, 5.524, 0.0], [-9.567, 5.524, 0.0], [0.0, 0.0, 47.873]], "sites_fractional": [["Ga", 0.995, 0.4958, 0.5871], ["Ga", 0.158, 0.8259, 0.5863], ["Ga", 0.0021, 0.0072, 0.5863], ["Ga", 0.173, 0.3406, 0.5849], ["Ga", 0.332, 0.6679, 0.5834], ["Ga", 0.3261, 0.1649, 0.5842], ["Ga", 0.5041, 0.5082, 0.586], ["Ga", 0.6744, 0.837, 0.5886], ["Ga", 0.4936, 0.9956, 0.5856], ["Ga", 0.6597, 0.3272, 0.5859], ["Ga", 0.8333, 0.6677, 0.5862], ["Ga", 0.8314, 0.1661, 0.5874], ["N", 0.1608, 0.661, 0.5718], ["N", 0.3267, 0.9957, 0.5722], ["N", 0.1658, 0.1713, 0.5714], ["N", 0.338, 0.5051, 0.5713], ["N", 0.5049, 0.8352, 0.5736], ["N", 0.4976, 0.3359, 0.5734], ["N", 0.6706, 0.6712, 0.5725], ["N", 0.8342, 0.0035, 0.573], ["N", 0.6633, 0.1623, 0.5727], ["N", 0.8279, 0.4969, 0.5732], ["N", 0.9985, 0.8371, 0.5734], ["N", 0.0, 0.3326, 0.5737], ["Ga", 0.1652, 0.6656, 0.5315], ["Ga", 0.3322, 0.9989, 0.5317], ["Ga", 0.1662, 0.1671, 0.5313], ["Ga", 0.3342, 0.5004, 0.5312], ["Ga", 0.5021, 0.8342, 0.5322], ["Ga", 0.5001, 0.3344, 0.5321], ["Ga", 0.6675, 0.6679, 0.532], ["Ga", 0.8332, 0.0004, 0.5324], ["Ga", 0.6666, 0.1658, 0.532], ["Ga", 0.8327, 0.4998, 0.5322], ["Ga", 0.9999, 0.8342, 0.5322], ["Ga", 0.9998, 0.3332, 0.5324], ["N", 0.0, 0.5, 0.5185], ["N", 0.1667, 0.8333, 0.5185], ["N", 0.0, 0.0, 0.5185], ["N", 0.1667, 0.3333, 0.5185], ["N", 0.3333, 0.6667, 0.5185], ["N", 0.3333, 0.1667, 0.5185], ["N", 0.5, 0.5, 0.5185], ["N", 0.6667, 0.8333, 0.5185], ["N", 0.5, 0.0, 0.5185], ["N", 0.6667, 0.3333, 0.5185], ["N", 0.8333, 0.6667, 0.5185], ["N", 0.8333, 0.1667, 0.5185], ["Ga", 0.0, 0.5, 0.4776], ["Ga", 0.1667, 0.8333, 0.4776], ["Ga", 0.0, 0.0, 0.4776], ["Ga", 0.1667, 0.3333, 0.4776], ["Ga", 0.3333, 0.6667, 0.4776], ["Ga", 0.3333, 0.1667, 0.4776], ["Ga", 0.5, 0.5, 0.4776], ["Ga", 0.6667, 0.8333, 0.4776], ["Ga", 0.5, 0.0, 0.4776], ["Ga", 0.6667, 0.3333, 0.4776], ["Ga", 0.8333, 0.6667, 0.4776], ["Ga", 0.8333, 0.1667, 0.4776], ["N", 0.1667, 0.6667, 0.4642], ["N", 0.3333, 1.0, 0.4642], ["N", 0.1667, 0.1667, 0.4642], ["N", 0.3333, 0.5, 0.4642], ["N", 0.5, 0.8333, 0.4642], ["N", 0.5, 0.3333, 0.4642], ["N", 0.6667, 0.6667, 0.4642], ["N", 0.8333, 1.0, 0.4642], ["N", 0.6667, 0.1667, 0.4642], ["N", 0.8333, 0.5, 0.4642], ["N", 0.0, 0.8333, 0.4642], ["N", 1.0, 0.3333, 0.4642], ["Ga", 0.1667, 0.6667, 0.4233], ["Ga", 0.3333, 1.0, 0.4233], ["Ga", 0.1667, 0.1667, 0.4233], ["Ga", 0.3333, 0.5, 0.4233], ["Ga", 0.5, 0.8333, 0.4233], ["Ga", 0.5, 0.3333, 0.4233], ["Ga", 0.6667, 0.6667, 0.4233], ["Ga", 0.8333, 1.0, 0.4233], ["Ga", 0.6667, 0.1667, 0.4233], ["Ga", 0.8333, 0.5, 0.4233], ["Ga", 0.0, 0.8333, 0.4233], ["Ga", 1.0, 0.3333, 0.4233], ["N", 0.0, 0.5, 0.41], ["N", 0.1667, 0.8333, 0.41], ["N", 0.0, 0.0, 0.41], ["N", 0.1667, 0.3333, 0.41], ["N", 0.3333, 0.6667, 0.41], ["N", 0.3333, 0.1667, 0.41], ["N", 0.5, 0.5, 0.41], ["N", 0.6667, 0.8333, 0.41], ["N", 0.5, 0.0, 0.41], ["N", 0.6667, 0.3333, 0.41], ["N", 0.8333, 0.6667, 0.41], ["N", 0.8333, 0.1667, 0.41], ["Ga", 0.0, 0.5, 0.3691], ["Ga", 0.1667, 0.8333, 0.3691], ["Ga", 0.0, 0.0, 0.3691], ["Ga", 0.1667, 0.3333, 0.3691], ["Ga", 0.3333, 0.6667, 0.3691], ["Ga", 0.3333, 0.1667, 0.3691], ["Ga", 0.5, 0.5, 0.3691], ["Ga", 0.6667, 0.8333, 0.3691], ["Ga", 0.5, 0.0, 0.3691], ["Ga", 0.6667, 0.3333, 0.3691], ["Ga", 0.8333, 0.6667, 0.3691], ["Ga", 0.8333, 0.1667, 0.3691], ["N", 0.1667, 0.6667, 0.3557], ["N", 0.3333, 1.0, 0.3557], ["N", 0.1667, 0.1667, 0.3557], ["N", 0.3333, 0.5, 0.3557], ["N", 0.5, 0.8333, 0.3557], ["N", 0.5, 0.3333, 0.3557], ["N", 0.6667, 0.6667, 0.3557], ["N", 0.8333, 1.0, 0.3557], ["N", 0.6667, 0.1667, 0.3557], ["N", 0.8333, 0.5, 0.3557], ["N", 0.0, 0.8333, 0.3557], ["N", 1.0, 0.3333, 0.3557], ["H", 0.3333, 1.0, 0.3344], ["H", 0.1667, 0.1667, 0.3344], ["H", 0.3333, 0.5, 0.3344], ["H", 0.5, 0.8333, 0.3344], ["H", 0.6667, 0.6667, 0.3344], ["H", 0.6667, 0.1667, 0.3344], ["H", 0.8333, 0.5, 0.3344], ["H", 0.0, 0.8333, 0.3344], ["H", 1.0, 0.3333, 0.3344], ["Ga", 0.9847, 0.4812, 0.0003], ["Ga", 0.1675, 0.8308, 0.0003], ["Ga", 0.0066, 0.0013, 0.0017], ["Ga", 0.1648, 0.3254, 0.9985], ["Ga", 0.3331, 0.6603, 0.0036], ["Ga", 0.3391, 0.1689, 0.9991], ["Ga", 0.4981, 0.5028, 0.9997], ["Ga", 0.6657, 0.8481, 0.9997], ["Ga", 0.515, 0.9944, 0.0001], ["Ga", 0.6676, 0.3374, 0.9984], ["Ga", 0.8364, 0.6655, 0.9992], ["Ga", 0.8358, 0.1809, 0.9982], ["N", 0.16, 0.6574, 0.0111], ["N", 0.3422, 0.9997, 0.0109], ["N", 0.1735, 0.1648, 0.0137], ["N", 0.3296, 0.4908, 0.014], ["N", 0.4942, 0.8267, 0.0169], ["N", 0.4986, 0.3372, 0.0131], ["N", 0.6675, 0.6738, 0.0102], ["N", 0.8415, 0.0093, 0.012], ["N", 0.6678, 0.1708, 0.013], ["N", 0.8303, 0.4984, 0.0146], ["N", 0.0024, 0.8331, 0.0141], ["N", 0.0059, 0.3299, 0.015], ["Ga", 0.1647, 0.6647, 0.0537], ["Ga", 0.3354, 0.0007, 0.0532], ["Ga", 0.1682, 0.1674, 0.0541], ["Ga", 0.3324, 0.4972, 0.0544], ["Ga", 0.4997, 0.8333, 0.0559], ["Ga", 0.4998, 0.3338, 0.0538], ["Ga", 0.6668, 0.6678, 0.053], ["Ga", 0.8349, 0.0025, 0.0535], ["Ga", 0.6674, 0.168, 0.0538], ["Ga", 0.8325, 0.4994, 0.0544], ["Ga", 0.9998, 0.833, 0.0544], ["Ga", 0.001, 0.3324, 0.0546], ["N", 0.0, 0.5, 0.0676], ["N", 0.1667, 0.8333, 0.0676], ["N", 0.0, 0.0, 0.0676], ["N", 0.1667, 0.3333, 0.0676], ["N", 0.3333, 0.6667, 0.0676], ["N", 0.3333, 0.1667, 0.0676], ["N", 0.5, 0.5, 0.0676], ["N", 0.6667, 0.8333, 0.0676], ["N", 0.5, 0.0, 0.0676], ["N", 0.6667, 0.3333, 0.0676], ["N", 0.8333, 0.6667, 0.0676], ["N", 0.8333, 0.1667, 0.0676], ["Ga", 0.0, 0.5, 0.1085], ["Ga", 0.1667, 0.8333, 0.1085], ["Ga", 0.0, 0.0, 0.1085], ["Ga", 0.1667, 0.3333, 0.1085], ["Ga", 0.3333, 0.6667, 0.1085], ["Ga", 0.3333, 0.1667, 0.1085], ["Ga", 0.5, 0.5, 0.1085], ["Ga", 0.6667, 0.8333, 0.1085], ["Ga", 0.5, 0.0, 0.1085], ["Ga", 0.6667, 0.3333, 0.1085], ["Ga", 0.8333, 0.6667, 0.1085], ["Ga", 0.8333, 0.1667, 0.1085], ["N", 0.1667, 0.6667, 0.1219], ["N", 0.3333, 1.0, 0.1219], ["N", 0.1667, 0.1667, 0.1219], ["N", 0.3333, 0.5, 0.1219], ["N", 0.5, 0.8333, 0.1219], ["N", 0.5, 0.3333, 0.1219], ["N", 0.6667, 0.6667, 0.1219], ["N", 0.8333, 1.0, 0.1219], ["N", 0.6667, 0.1667, 0.1219], ["N", 0.8333, 0.5, 0.1219], ["N", 0.0, 0.8333, 0.1219], ["N", 1.0, 0.3333, 0.1219], ["Ga", 0.1667, 0.6667, 0.1628], ["Ga", 0.3333, 1.0, 0.1628], ["Ga", 0.1667, 0.1667, 0.1628], ["Ga", 0.3333, 0.5, 0.1628], ["Ga", 0.5, 0.8333, 0.1628], ["Ga", 0.5, 0.3333, 0.1628], ["Ga", 0.6667, 0.6667, 0.1628], ["Ga", 0.8333, 1.0, 0.1628], ["Ga", 0.6667, 0.1667, 0.1628], ["Ga", 0.8333, 0.5, 0.1628], ["Ga", 0.0, 0.8333, 0.1628], ["Ga", 1.0, 0.3333, 0.1628], ["N", 0.0, 0.5, 0.1761], ["N", 0.1667, 0.8333, 0.1761], ["N", 0.0, 0.0, 0.1761], ["N", 0.1667, 0.3333, 0.1761], ["N", 0.3333, 0.6667, 0.1761], ["N", 0.3333, 0.1667, 0.1761], ["N", 0.5, 0.5, 0.1761], ["N", 0.6667, 0.8333, 0.1761], ["N", 0.5, 0.0, 0.1761], ["N", 0.6667, 0.3333, 0.1761], ["N", 0.8333, 0.6667, 0.1761], ["N", 0.8333, 0.1667, 0.1761], ["Ga", 0.0, 0.5, 0.217], ["Ga", 0.1667, 0.8333, 0.217], ["Ga", 0.0, 0.0, 0.217], ["Ga", 0.1667, 0.3333, 0.217], ["Ga", 0.3333, 0.6667, 0.217], ["Ga", 0.3333, 0.1667, 0.217], ["Ga", 0.5, 0.5, 0.217], ["Ga", 0.6667, 0.8333, 0.217], ["Ga", 0.5, 0.0, 0.217], ["Ga", 0.6667, 0.3333, 0.217], ["Ga", 0.8333, 0.6667, 0.217], ["Ga", 0.8333, 0.1667, 0.217], ["N", 0.1667, 0.6667, 0.2304], ["N", 0.3333, 1.0, 0.2304], ["N", 0.1667, 0.1667, 0.2304], ["N", 0.3333, 0.5, 0.2304], ["N", 0.5, 0.8333, 0.2304], ["N", 0.5, 0.3333, 0.2304], ["N", 0.6667, 0.6667, 0.2304], ["N", 0.8333, 1.0, 0.2304], ["N", 0.6667, 0.1667, 0.2304], ["N", 0.8333, 0.5, 0.2304], ["N", 0.0, 0.8333, 0.2304], ["N", 1.0, 0.3333, 0.2304], ["H", 0.3333, 1.0, 0.2517], ["H", 0.1667, 0.1667, 0.2517], ["H", 0.3333, 0.5, 0.2517], ["H", 0.5, 0.8333, 0.2517], ["H", 0.6667, 0.6667, 0.2517], ["H", 0.6667, 0.1667, 0.2517], ["H", 0.8333, 0.5, 0.2517], ["H", 0.0, 0.8333, 0.2517], ["H", 1.0, 0.3333, 0.2517], ["Al", 0.2209, 0.0039, 0.9438], ["O", 0.2907, 0.8196, 0.6723], ["P", 0.1588, 0.3487, 0.8692], ["O", 0.8858, 0.3502, 0.9703], ["Al", 0.1352, 0.9641, 0.7231], ["O", 0.8033, 0.8934, 0.9486], ["O", 0.9903, 0.2481, 0.8658], ["O", 0.5227, 0.5656, 0.6238], ["O", 0.6734, 0.3516, 0.7723], ["O", 0.317, 0.2871, 0.6666], ["O", 0.7161, 0.3662, 0.7141], ["Al", 0.0114, 0.7239, 0.9425], ["O", 0.1749, 0.8354, 0.7154], ["Al", 0.4513, 0.1338, 0.6361], ["O", 0.0587, 0.0083, 0.9631], ["O", 0.9404, 0.4631, 0.6246], ["O", 0.6641, 0.5587, 0.7947], ["O", 0.25, 0.7394, 0.8989], ["P", 0.9465, 0.1169, 0.7927], ["O", 0.4406, 0.8816, 0.9337], ["O", 0.1681, 0.8445, 0.9616], ["P", 0.185, 0.8687, 0.8105], ["O", 0.2295, 0.7554, 0.8151], ["O", 0.001, 0.8635, 0.9234], ["P", 0.3116, 0.6706, 0.8092], ["O", 0.8723, 0.5946, 0.7625], ["Al", 0.7213, 0.016, 0.7436], ["O", 0.533, 0.3376, 0.9081], ["O", 0.1772, 0.4929, 0.8737], ["O", 0.9608, 0.9908, 0.7986], ["O", 0.8304, 0.6634, 0.6253], ["O", 0.4653, 0.9498, 0.883], ["O", 0.5439, 0.4757, 0.7489], ["O", 0.2229, 0.3285, 0.8428], ["O", 0.2865, 0.2057, 0.7956], ["O", 0.2535, 0.1185, 0.7054], ["O", 0.4065, 0.4713, 0.7917], ["O", 0.4959, 0.3408, 0.7035], ["O", 0.7031, 0.1447, 0.7259], ["Al", 0.6215, 0.9106, 0.9377], ["O", 0.4313, 0.9706, 0.624], ["O", 0.4213, 0.1737, 0.7552], ["O", 0.3077, 0.9869, 0.7916], ["O", 0.9523, 0.1118, 0.716], ["P", 0.3632, 0.8858, 0.9074], ["O", 0.9629, 0.0156, 0.852], ["O", 0.1752, 0.6165, 0.7048], ["O", 0.1636, 0.0282, 0.757], ["O", 0.312, 0.1545, 0.6226], ["P", 0.4357, 0.6046, 0.943], ["O", 0.0444, 0.8088, 0.7971], ["O", 0.4151, 0.6687, 0.9695], ["O", 0.678, 0.6141, 0.6748], ["Al", 0.8853, 0.0595, 0.6447], ["O", 0.343, 0.1713, 0.9579], ["O", 0.9309, 0.3396, 0.705], ["O", 0.7247, 0.2054, 0.6752], ["O", 0.7871, 0.4133, 0.9121], ["Al", 0.786, 0.3068, 0.6429], ["O", 0.7086, 0.0564, 0.9173], ["O", 0.3039, 0.5388, 0.9255], ["O", 0.8697, 0.6486, 0.9635], ["O", 0.5522, 0.9013, 0.7564], ["P", 0.873, 0.9599, 0.7054], ["Al", 0.5674, 0.3273, 0.7422], ["Al", 0.6445, 0.0713, 0.8861], ["Al", 0.9373, 0.6061, 0.644], ["O", 0.1513, 0.3004, 0.9614], ["O", 0.2084, 0.5153, 0.8098], ["O", 0.9963, 0.0878, 0.9203], ["Al", 0.784, 0.5699, 0.8405], ["O", 0.8576, 0.7413, 0.8416], ["O", 0.4241, 0.672, 0.7291], ["P", 0.3709, 0.221, 0.6871], ["P", 0.6639, 0.3591, 0.8921], ["O", 0.8215, 0.1658, 0.6268], ["O", 0.0804, 0.2526, 0.7871], ["O", 0.0294, 0.6831, 0.6754], ["O", 0.3385, 0.699, 0.7751], ["O", 0.7288, 0.852, 0.6261], ["O", 0.4691, 0.4852, 0.9547], ["O", 0.3285, 0.6702, 0.6223], ["Al", 0.165, 0.5592, 0.9086], ["Al", 0.9853, 0.8953, 0.8274], ["O", 0.0256, 0.3732, 0.9185], ["O", 0.9657, 0.8959, 0.7099], ["P", 0.9499, 0.9581, 0.9379], ["Al", 0.6912, 0.6851, 0.6419], ["Al", 0.6787, 0.468, 0.686], ["O", 0.6433, 0.2267, 0.8782], ["O", 0.169, 0.9346, 0.8372], ["Al", 0.2379, 0.3581, 0.8059], ["O", 0.8385, 0.0899, 0.7706], ["O", 0.444, 0.7323, 0.8241], ["Al", 0.1, 0.2714, 0.9271], ["O", 0.2001, 0.2969, 0.895], ["O", 0.5713, 0.6968, 0.7705], ["P", 0.4692, 0.7442, 0.7566], ["O", 0.2317, 0.3724, 0.6225], ["O", 0.8202, 0.4872, 0.8133], ["O", 0.2967, 0.9785, 0.914], ["O", 0.7889, 0.4541, 0.6616], ["Al", 0.2979, 0.5562, 0.7042], ["O", 0.7416, 0.8928, 0.7236], ["O", 0.7495, 0.0443, 0.8619], ["O", 0.562, 0.7224, 0.9287], ["P", 0.5412, 0.543, 0.7762], ["Al", 0.1785, 0.2125, 0.6413], ["P", 0.7729, 0.2636, 0.7048], ["Al", 0.0497, 0.2734, 0.6986], ["P", 0.776, 0.4985, 0.7833], ["O", 0.0254, 0.0662, 0.6234], ["Al", 0.36, 0.539, 0.6385], ["O", 0.8831, 0.1464, 0.8202], ["O", 0.2055, 0.3841, 0.713], ["O", 0.0422, 0.5922, 0.9309], ["P", 0.2947, 0.1086, 0.7749], ["P", 0.8951, 0.1034, 0.8511], ["O", 0.1308, 0.764, 0.6232], ["Al", 0.2962, 0.8008, 0.6368], ["O", 0.8302, 0.949, 0.6746], ["O", 0.6225, 0.2615, 0.6236], ["O", 0.6968, 0.4684, 0.8689], ["O", 0.635, 0.9648, 0.9736], ["Al", 0.9077, 0.4115, 0.9354], ["O", 0.6285, 0.3434, 0.9626], ["O", 0.4373, 0.1459, 0.6718], ["O", 0.3714, 0.5831, 0.672], ["Al", 0.4936, 0.3317, 0.9438], ["O", 0.0392, 0.2071, 0.6638], ["P", 0.1653, 0.7363, 0.6922]]}, "definitions": "The barrier for holes is the channel's valence edge less the insulator's, and that for electrons is the insulator's conduction edge less the channel's. By our own rule, the glass's valence edge passes over one filled level for every 20 anions, which in oxides usually puts it 0.2 to 0.7 eV under the highest, and with nitrogen can put it further. Its conduction edge passes over up to as many empty levels that are spread over fewer than ten atoms.", "run_times": ["r²SCAN and HSE06 on the channel's crystal (4 atoms): 11 s on 16 vCPUs (Intel Xeon).", "melt, quench and vibrations of the glass with PET-MAD, 6 runs (116 atoms): 2,844 to 3,034 s each on 4 vCPUs (AMD EPYC).", "r²SCAN relaxation of the glass in the DFT code, with no result: 338 s on 16 vCPUs (AMD EPYC).", "r²SCAN relaxation of the glass in the DFT code, 5 runs (116 atoms): 113 to 223 s each on 16 vCPUs (AMD EPYC).", "levels of the glass in the DFT code, once with HSE06 and twice with dielectric-dependent PBE0, 5 runs (116 atoms): 289 to 526 s each on 16 vCPUs (AMD EPYC, Intel Xeon).", "melt and quench of the insulator on the channel with PET-MAD, 10 runs (299 atoms): 737 to 2,264 s each on 16 vCPUs (AMD EPYC, Intel Xeon).", "r²SCAN relaxation of the stack in the DFT code, 10 runs (389 atoms): 384 to 886 s each on 16 vCPUs (AMD EPYC, Intel Xeon)."]}